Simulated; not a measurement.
{"formula": "KWO2F3", "space_group": "Imma", "property": "orbital make-up of the electronic states", "method": {"name": "r²SCAN, with Löwdin's projections of the states", "program": "our DFT code", "known_error": "In our tests on 61 crystals, our DFT code and VASP agreed within 0.05 eV on a centre and 1 point on a share nine times in ten, but another choice of orbitals often changes a share by 10 to 60% of itself, and typically moves a centre by 0.1 eV, or by 0.3 for an early metal's d and 0.7 for a metal's p."}, "notes": ["Our DFT code projects the states on free atoms' orbitals, made orthogonal by Löwdin's method, and our own script averages over energy, so counts and shares are approximate.", "A shell's centre is the mean energy of the middle 80% of its filled states, over all its element's atoms, and its marks are the means around their 10% and 90% points. Its count includes its share of the bonds, so a formally empty shell has one too.", "What a shell has below the lowest energy that is counted, as in the 2s bands of N, O and F, is left out, so its count can be short.", "Energies are from the valence-band top, and states are counted down to −12 eV, or −17 for K 3p. A shell may have gaps between its marks, so its centre is a mean and needn't be a level. Weight in a distant band can pull a mark far out, and the centre too.", "The shares of the highest filled and the lowest empty state are means over any states that are degenerate with them. Those within 0.3 eV can differ, since a flatter band nearby can outweigh that state.", "The rest of the states lies in shells that aren't named, such as most elements' outer s, or in no orbital, as between the atoms. Most metals' empty p shells aren't projected on, so their neighbours' counts and shares take in part of that weight.", "These states are calculated without spin–orbit coupling, which would split W 5d.", "The remaining notes are on the crystal's structure and ground state.", "In a wide-gap oxide of Ti, V, Nb, Ta, Mo or W, the gap in r²SCAN is typically 0 to 15% below the measured edge of absorption, by our tests.", "With spin–orbit coupling a gap in r²SCAN is usually too narrow, so it needn't be nearer the real one than the gap without."], "values": {"filled_shells": {"K 3p": {"electrons_per_atom": 6.0, "centre_eV": -11.07, "lower_mark_eV": -11.1, "upper_mark_eV": -11.0}, "W 5d": {"electrons_per_atom": 3.0, "centre_eV": -3.99, "lower_mark_eV": -5.6, "upper_mark_eV": -1.6}, "O 2p": {"electrons_per_atom": 4.7, "centre_eV": -1.76, "lower_mark_eV": -3.7, "upper_mark_eV": -0.3}, "F 2p": {"electrons_per_atom": 5.6, "centre_eV": -3.64, "lower_mark_eV": -5.6, "upper_mark_eV": -1.9}}, "shares_within_0.3_eV_of_the_valence_band_top_percent": {"O 2p": 94, "F 2p": 4, "W 5d": 1, "the rest": 1}, "shares_within_0.3_eV_of_the_conduction_band_bottom_percent": {"W 5d": 62, "O 2p": 22, "F 2p": 9, "the rest": 6}, "shares_of_the_highest_filled_state_percent": {"O 2p": 93, "F 2p": 6, "the rest": 1}, "shares_of_the_lowest_empty_state_percent": {"W 5d": 65, "O 2p": 17, "F 2p": 10, "the rest": 8}}, "structure": {"cell": {"a": 5.522, "b": 6.3, "c": 13.047}, "sites": [["K", "4e", 0, 0.25, 0.6316], ["W", "4e", 0, 0.25, 0.1244], ["O", "8i", 0.2412, 0.25, 0.0416], ["F", "4c", 0.25, 0.25, 0.25], ["F", "8h", 0, 0.0426, 0.838]], "relaxed_in": "r²SCAN", "starting_structure": "a calculated one, made by putting other elements into a structure from the Materials Project or the Crystallography Open Database and relaxing it with the learned potential PET-OMat"}, "ground_state": {"method": "r²SCAN", "program": "our DFT code", "energy_above_hull_meV_per_atom": 18, "magnetic_order": "none"}, "notes_on_the_results": {"notes": ["The highest energy at which K 3p holds most of the states is −10.98 eV, and the next band begins 5.10 eV above that."]}, "run_times": {"this_property": ["Our DFT code, r²SCAN single point with density of states (14 atoms, 5×5×5 k-mesh, 11×11×11 k-mesh for the density of states): 34 s on 16 vCPUs (Intel Xeon)."]}}